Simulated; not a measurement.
{"formula": "Cu2BeSnSe4", "space_group": "I-4", "property": "point defect", "of": {"defect": "Er on Cu's site", "site": ["Cu", "2a", 0, 0, 0]}, "method": {"name": "HSE06 supercell at one k-point, with the atoms held where r²SCAN left them after a search in PBEsol, and corrected for its size, with the 4f electrons of Er held in the core, as many as Er³⁺ has", "program": "VASP 6.6.1, with our DFT code for the band gap and the permittivities, and pydefect 0.10.1 for the correction", "known_error": "This sort of defect wasn't checked systematically, but donors' levels deeper than 0.1 eV were 0.3 eV from measured ones on average, and anion vacancies' 0.5 eV; any level at which the 4f shell of Er gains or loses an electron is missing, and so is any charge that needs one."}, "notes": ["Only the nearest neighbours are listed, so longer bonds may be left out.", "The remaining notes are on the crystal's structure and ground state.", "r²SCAN puts Cu's and Ag's filled d levels too high, so such a compound's gap is typically 0.6 to 1.1 eV too narrow, and can close."], "caution": "Some of these results are doubtful; see the notes after them.", "values": {"host_band_gap_eV": 1.2, "stable_charges": [2, 0], "further_charges_may_be_stable": true, "transition_levels": [{"charges": "+2/0", "above_valence_band_eV": 0.83, "below_conduction_band_eV": 0.37}]}, "structure": {"cell": {"a": 5.593, "c": 11.016}, "sites": [["Cu", "2a", 0, 0, 0], ["Cu", "2c", 0, 0.5, 0.25], ["Be", "2b", 0, 0, 0.5], ["Sn", "2d", 0, 0.5, 0.75], ["Se", "8g", 0.224, 0.2507, 0.3871]], "relaxed_in": "r²SCAN", "starting_structure": "a calculated one, made by putting other elements into a structure from the Materials Project or the Crystallography Open Database and relaxing it with the learned potential PET-OMat"}, "ground_state": {"method": "r²SCAN", "program": "our DFT code", "energy_above_hull_meV_per_atom": 18, "magnetic_order": "none"}, "notes_on_the_results": {"notes": ["Charges from +2 to 0 were calculated, in a supercell of 48 atoms whose images lie 10.4 Å apart. There, at one mean-value k-point, away from Γ, VASP relaxed eleven defect structures with PBEsol, and then, with r²SCAN, the best at each charge that the defect held. A relaxation stops, often at its first step in the second functional, once it is predicted to gain under 4 meV more in the first or 8 meV in the second, and that gain is counted. One that runs out of steps may have up to 50 meV left. The size correction (after Kumagai and Oba) uses a static permittivity of 11.9 to 12.5 by axis, from our DFT code's perturbation theory with r²SCAN. That functional gives this crystal a direct gap of only 0.48 eV, so the permittivity is a rough one, from a coarse k-mesh that avoids the points of high symmetry. Of two sites it is on the one that is lowest at a charge of +2, by 0.10 eV in PBEsol. Its other charges were started only there, and on another site its levels may differ.", "VASP then ran HSE06 on three of the defect's structures and on the perfect cell, with the atoms held. Those are the states that were stable in r²SCAN or might become so, and the hybrid hasn't tested any other charge. The valence-band top is the perfect cell's highest level, moved by r²SCAN's step from its k-point to the true top, and the gap of 1.2 eV is HSE06's by our DFT code. These values leave out spin–orbit coupling, which narrows the ground state's gap by 0.03 eV.", "As the Fermi level rises through the gap, the defect's charge goes from +2 to 0. (+2/0) lies 0.83 eV above the valence-band top and 0.37 eV below the conduction-band bottom. It takes more than one electron at once (negative U), and there the charge +1 lies 0.27 eV higher. No negative state was found to be stable in the gap.", "Counting from the valence-band top, the study from r²SCAN's energies, in the same gap, has (+2/0) at 0.85 eV.", "At a charge of +2, it has 4 Se at 2.70 Å, where Cu had 4 Se at 2.42 Å. At a charge of 0, it has 5 Se at 2.71 to 2.92 Å, 1 Be at 3.26 Å and 1 Cu at 3.28 Å, where Cu had 4 Se at 2.42 Å, and lies 0.8 Å off the site, and one Se atom has moved 0.9 Å towards the defect's site.", "The 4f electrons of Er are held in the core, so any band edge, level or trapping that they would bring is left out. No run was made at a negative charge, since the search stops where PBEsol shows no level of the defect's own for more electrons, so such a state isn't ruled out."]}, "run_times": {"this_property": ["Our DFT code, r²SCAN single point (8 atoms, 4×4×4 k-mesh): 7 s on 4 vCPUs (AMD EPYC).", "Our DFT code, HSE06 single point with band energies (8 atoms, 5×5×5 k-mesh, bands at 1 k-point): 70 s on 16 vCPUs (AMD EPYC).", "Our DFT code, r²SCAN single point with band energies (8 atoms, 128 k-points, bands at 4 k-points): 10 s on 4 vCPUs (AMD EPYC).", "Our DFT code, r²SCAN DFPT permittivity and Born charges with their ground state (8 atoms, 4×4×4 k-mesh): 12 min on 4 vCPUs (AMD EPYC).", "Our DFT code, r²SCAN DFPT Γ-point phonons with their ground state (8 atoms, 4×4×4 k-mesh): 11 min on 16 vCPUs (AMD EPYC).", "pydefect, finite-size charge corrections, 11 runs: 2 to 3 s each on 4 vCPUs (AMD EPYC), summing to 25 s.", "Its runs, timed or not, include those on the perfect crystal, and the semilocal search for the defect's structures."]}}